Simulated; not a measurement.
{"formula": "La3FeGaS7", "space_group": "P6_3", "property": "orbital make-up of the electronic states", "method": {"name": "r²SCAN, with Löwdin's projections of the states", "program": "our DFT code", "known_error": "In our tests on 61 crystals, our DFT code and VASP agreed within 0.05 eV on a centre and 1 point on a share nine times in ten, but another choice of orbitals often changes a share by 10 to 60% of itself, and typically moves a centre by 0.1 eV, or by 0.3 for an early metal's d and 0.7 for a metal's p."}, "notes": ["Our DFT code projects the states on free atoms' orbitals, made orthogonal by Löwdin's method, and our own script averages over energy, so counts and shares are approximate.", "A shell's centre is the mean energy of the middle 80% of its filled states, over all its element's atoms, and its marks are the means around their 10% and 90% points. Its count includes its share of the bonds, so a formally empty shell has one too.", "Energies are from the valence-band top, and states are counted down to −12 eV, or −17 for La 5d, Ga 4s, Ga 4p and S 3p. A shell may have gaps between its marks, so its centre is a mean and needn't be a level. Weight in a distant band can pull a mark far out, and the centre too.", "The shares of the highest filled and the lowest empty state are means over any states that are degenerate with them. Those within 0.3 eV can differ, since a flatter band nearby can outweigh that state.", "The rest of the states lies in shells that aren't named, such as most elements' outer s, or in no orbital, as between the atoms. Most metals' empty p shells aren't projected on, so their neighbours' counts and shares take in part of that weight.", "The d shell of La is wide enough to take in part of the neighbours' states, so its weight in the filled states can be too high.", "The f shell of La is empty in the free atom, so its count is mixed in from other states, and its weight in the filled states depends much on the projection.", "r²SCAN puts the empty f levels of La too low, so their share of the lowest empty states can be too high.", "The remaining notes are on the crystal's structure and ground state.", "r²SCAN can choose the wrong magnetic order, or give one to a crystal that really has none."], "caution": "The crystal's structure or ground state is in some doubt; see the notes after the results.", "values": {"filled_shells": {"La 5d": {"electrons_per_atom": 1.7, "centre_eV": null, "lower_mark_eV": null, "upper_mark_eV": -1.9}, "La 4f": {"electrons_per_atom": 0.2, "centre_eV": -2.32, "lower_mark_eV": -4.0, "upper_mark_eV": -1.2}, "Fe 3d": {"electrons_per_atom": 6.4, "centre_eV": -3.24, "lower_mark_eV": -4.9, "upper_mark_eV": -0.5}, "Ga 4s": {"electrons_per_atom": 0.9, "centre_eV": -8.4, "lower_mark_eV": -13.5, "upper_mark_eV": -5.5}, "Ga 4p": {"electrons_per_atom": 1.6, "centre_eV": null, "lower_mark_eV": null, "upper_mark_eV": -2.8}, "S 3p": {"electrons_per_atom": 4.7, "centre_eV": -3.02, "lower_mark_eV": -5.0, "upper_mark_eV": -1.6}}, "shares_within_0.3_eV_of_the_valence_band_top_percent": {"Fe 3d": 77, "S 3p": 15, "La 5d": 4, "La 4f": 2, "the rest": 2}, "shares_within_0.3_eV_of_the_conduction_band_bottom_percent": {"Fe 3d": 77, "S 3p": 9, "La 5d": 6, "La 4f": 3, "the rest": 4}, "shares_of_the_highest_filled_state_percent": {"Fe 3d": 72, "S 3p": 22, "La 5d": 3, "La 4f": 2, "the rest": 2}, "shares_of_the_lowest_empty_state_percent": {"Fe 3d": 72, "La 5d": 10, "S 3p": 8, "La 4f": 5, "the rest": 4}}, "structure": {"cell": {"a": 10.195, "c": 6.094}, "sites": [["La", "6c", 0.1425, 0.3737, 0], ["Fe", "2a", 0, 0, 0.2074], ["Ga", "2b", "1/3", "2/3", 0.5801], ["S", "2b", "1/3", "2/3", 0.2133], ["S", "6c", 0.0885, 0.2287, 0.4512], ["S", "6c", 0.0983, 0.5792, 0.7264]], "relaxed_in": "r²SCAN", "starting_structure": "a measured one from the Crystallography Open Database"}, "ground_state": {"method": "r²SCAN", "program": "our DFT code", "energy_above_hull_meV_per_atom": 0, "magnetic_order": "antiferromagnetic", "kind_of_order_is_decided_in_this_method": false}, "notes_on_the_results": {"notes": ["Part of La 5d lies far down, among the s bands, which pull its lower mark down to −12.6 eV, and can pull its centre too, which comes out at −4.35 eV, so neither is given as a value.", "Part of Ga 4p lies far down, among the s bands, which pull its lower mark down to −12.6 eV, and can pull its centre too, which comes out at −6.68 eV, so neither is given as a value.", "The remaining notes are on the crystal's structure and ground state.", "The magnetic order is undecided, since the states that were compared may fill their orbitals differently.", "A distortion to a lower symmetry strains the crystal by up to 0.6% and shifts atoms by up to 0.04 Å, which is averaged out in the structure that is given.", "Without a U, the gap in r²SCAN of a compound with moments on an open d shell can be several times too narrow."]}, "run_times": {"this_property": ["Our DFT code, r²SCAN single point with density of states (24 atoms, 80 k-points, 441-point k-mesh for the density of states, spin-polarised): 9.2 min on 16 vCPUs (AMD EPYC)."]}}